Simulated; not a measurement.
{"formula": "SrCrSi4O10", "space_group": "P4/ncc", "property": "dielectric response", "method": {"name": "r²SCAN+U (U = 1 eV on Cr) finite displacements for the vibrations and the Born charges, by forces and Berry phases, and HSE06 perturbation theory for the electronic permittivity, at 0 K, in its magnetic order", "program": "dft", "known_error": "In our tests of this method on magnetic insulators in which HSE06 gave a value, most of them with a U, the electronic permittivity was typically 5% from the measured one (12 crystals, whose mean errors reached 10%), and the static one typically 7% (15, many measured at room temperature, whose mean errors reached 21%)."}, "notes": ["Perturbation theory here doesn't take r²SCAN with spin, so the electronic permittivity is HSE06's, on the same structure.", "The indices and the reflectance, at normal incidence, hold well below the gap and above the vibrations, and the polarisability is by Clausius and Mossotti's relation. A single permittivity is a mean over directions, and the single index and the reflectance follow from the mean electronic permittivity. The principal indices are listed lowest first, and the birefringence is their spread.", "Tensors have x along a and y in the plane of a and b, and a Born tensor is that of the atom at its site's listed position, with a row for each direction of the field. An element's sites are numbered in the structure's order.", "The listed frequencies are harmonic, at Γ and transverse, with each degenerate set given once. Stability away from Γ wasn't calculated.", "The remaining notes are on the crystal's structure and ground state.", "In our tests on oxides, the gap in r²SCAN with a U missed measured ones by 0.5 eV on average, and was about as often too wide as too narrow.", "r²SCAN+U can choose the wrong magnetic order, or give one to a crystal that really has none."], "caution": "The crystal's structure or ground state is in some doubt; see the notes after the results.", "values": {"static_permittivity": 5.72, "electronic_permittivity": 2.57, "ionic_permittivity": 3.15, "refractive_index": 1.6, "principal_refractive_indices": [1.594, 1.607, 1.607], "birefringence": 0.013, "reflectance_below_the_gap": 0.054, "electronic_polarisability_Å3_per_formula_unit": 17.8, "static_permittivity_tensor": [[5.82, 0, 0], [0, 5.82, 0], [0, 0, 5.51]], "electronic_permittivity_tensor": [[2.58, 0, 0], [0, 2.58, 0], [0, 0, 2.54]], "born_charges_e": [{"site": "Sr", "mean": 2.5, "tensor": [[2.47, -0.02, 0], [0.02, 2.47, 0], [0, 0, 2.58]]}, {"site": "Cr", "mean": 1.94, "tensor": [[2.6, -0.05, 0], [0.05, 2.6, 0], [0, 0, 0.61]]}, {"site": "Si", "mean": 3.36, "tensor": [[3.41, 0.01, -0.03], [0.14, 3.29, 0.03], [0.02, 0.06, 3.39]]}, {"site": "O1", "mean": -1.81, "tensor": [[-1.17, -0.14, 0.39], [-0.14, -1.17, 0.39], [0.3, 0.3, -3.08]]}, {"site": "O2", "mean": -1.85, "tensor": [[-1.31, 0.25, 0.17], [0.3, -2.98, -0.01], [0.14, -0.03, -1.28]]}, {"site": "O3", "mean": -1.71, "tensor": [[-2.07, -0.47, 0.08], [-0.43, -1.7, 0.39], [0, 0.34, -1.37]]}], "infrared_active_frequencies_cm-1": [54, 56, 81, 85, 133, 145, 165, 172, 233, 240, 264, 289, 293, 312, 339, 345, 402, 416, 419, 426, 471, 487, 521, 540, 571, 595, 656, 751, 1005, 1013, 1021, 1055, 1080, 1106, 1168, 1197], "permittivity_that_each_adds": [0.06, 0.03, 0.01, 0.0, 0.68, 0.28, 0.0, 0.14, 0.07, 0.03, 0.02, 0.09, 0.0, 0.01, 0.0, 0.02, 0.01, 0.02, 0.27, 0.16, 0.23, 0.0, 0.09, 0.19, 0.06, 0.01, 0.11, 0.01, 0.19, 0.03, 0.01, 0.17, 0.03, 0.0, 0.01, 0.11], "other_optical_frequencies_cm-1": [39, 61, 66, 73, 74, 75, 77, 89, 92, 104, 114, 114, 125, 126, 127, 130, 131, 136, 141, 153, 156, 161, 174, 175, 221, 224, 225, 231, 238, 244, 265, 287, 292, 308, 313, 317, 318, 319, 333, 337, 346, 347, 348, 354, 371, 372, 372, 376, 383, 385, 401, 410, 412, 417, 420, 420, 421, 429, 432, 453, 464, 470, 474, 475, 484, 485, 535, 553, 561, 565, 598, 604, 656, 657, 659, 752, 755, 767, 767, 776, 778, 789, 989, 991, 1005, 1010, 1012, 1015, 1022, 1023, 1024, 1055, 1057, 1058, 1076, 1087, 1099, 1109, 1111, 1111, 1152, 1152, 1175, 1282], "highest_polar_longitudinal_frequency_cm-1": 1286}, "structure": {"origin_choice": 2, "cell": {"a": 7.469, "c": 15.612}, "sites": [["Sr", "4b", 0.75, 0.25, 0], ["Cr", "4c", 0.25, 0.25, 0.0859], ["Si", "16g", 0.0089, 0.0731, 0.3494], ["O", "8f", 0.5365, 0.4635, 0.25], ["O", "16g", 0.0018, 0.2114, 0.8685], ["O", "16g", 0.0105, 0.1318, 0.0858]], "relaxed_in": "r²SCAN+U (U = 1 eV on Cr)", "starting_structure": "a measured one from the Crystallography Open Database"}, "ground_state": {"method": "r²SCAN+U", "program": "dft", "energy_above_hull_meV_per_atom": 3, "magnetic_order": "antiferromagnetic", "kind_of_order_is_decided_in_this_method": false}, "notes_on_the_results": {"notes": ["Of the 3.15 that the ions add to the mean permittivity, 0.68 comes from the vibration at 133 cm⁻¹ (kinetic energy 75% Sr and 14% O), 0.28 from that at 145 cm⁻¹ (55% Sr, 26% O and 14% Cr) and 0.27 from that at 419 cm⁻¹ (67% O and 32% Si). The polar vibrations' mean frequency, weighted by what each adds and taken over inverse squares, is 213 cm⁻¹. That leaves out those under 81 cm⁻¹, which together add only 0.09.", "The lowest optical vibration's kinetic energy is 47% O, 29% Si and 14% Sr, and the highest one's 73% O and 27% Si.", "The structure's symmetry forbids piezoelectricity.", "For comparison, the crystal was relaxed again and calculated wholly in PBEsol, with a U of 2.8 eV on Cr. Its volume there is 0.1% larger. Its gap on the k-mesh is then 3.05 eV. That gives a mean electronic permittivity of 2.80 and a static one of 6.12, with the lowest vibration at 39 cm⁻¹. That relaxation, and any run in PBEsol with phonons or Berry phases, count in this record's times, but not in its values.", "The remaining notes are on the crystal's structure and ground state.", "The lowest calculated mixture of competing phases rests on the fitted energy of Cr, with which that metal's compounds are usually off by 0.1 eV for each of its atoms, and seldom by over 0.3. Alloys and other metal-rich compounds of Cr are left out in r²SCAN+U, and one of them might lower the mixture.", "The magnetic order is undecided, since the lowest states are too close to rank with confidence.", "The gap depends on the order: in r²SCAN+U and on the same k-points, another state, with a net moment of 2.0 μB per formula unit, has a gap that is 0.13 eV narrower."]}, "run_times": {"this_property": ["r²SCAN+U finite-difference Γ-point phonons with their ground state (64 atoms, 18 k-points, spin-polarised): 17 min on 16 vCPUs (AMD EPYC).", "r²SCAN+U single point with Berry-phase polarisation, 28 runs (64 atoms, 18 k-points, spin-polarised): 22 to 60 s each on 16 vCPUs (AMD EPYC), summing to 20 min.", "HSE06 single point (64 atoms, 4 k-points, spin-polarised): 6.7 min on 16 vCPUs (AMD EPYC).", "HSE06 DFPT permittivity and Born charges with their ground state (64 atoms, 4 k-points, further k-points of its own for the field's response, spin-polarised): 7.1 min on 32 vCPUs (AMD EPYC).", "PBEsol+U single point, 3 runs (64 atoms, spin-polarised): from 21 s (18 k-points) to 44 s (75 k-points) on 16 vCPUs (AMD EPYC), summing to 89 s.", "PBEsol+U search for the lowest filling of the orbitals (64 atoms, 4 k-points, spin-polarised, light settings): 32 s on 4 vCPUs (AMD EPYC).", "PBEsol+U relaxation (64 atoms, 18 k-points, spin-polarised, 6 steps): 44 s on 16 vCPUs (AMD EPYC).", "PBEsol+U single point with band energies, 2 runs (64 atoms, 75 k-points, spin-polarised): 45 s (bands at 3 k-points) and 53 s (bands at 15 k-points) on 16 vCPUs (AMD EPYC).", "PBEsol+U DFPT Γ-point phonons, permittivity and Born charges with their ground state (64 atoms, 18 k-points, further k-points of its own for the field's response, spin-polarised): 10 min on 16 vCPUs (AMD EPYC).", "Together these used 19 vCPU-hours."]}}